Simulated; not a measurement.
{"formula": "Mn5(HPO4)2(PO4)2·4H2O", "space_group": "C2/c", "property": "band gap", "method": {"name": "HSE06, without phonons or spin–orbit coupling", "program": "dft"}, "notes": ["The least direct gap is taken within one spin.", "Excitations within a partly filled d shell can absorb light far below this gap.", "Coordinates of k are in the reciprocal axes of the conventional cell.", "The remaining notes are on the crystal's structure and ground state.", "r²SCAN+U can choose the wrong magnetic order, or give one to a crystal that really has none."], "caution": "The crystal's structure or ground state is in some doubt; see the notes after the results.", "values": {"band_gap_eV": 5.03, "gap_type": "indirect", "valence_top_at": "zone-boundary point k = (1, 0, 0)", "conduction_bottom_at": "Γ", "least_direct_gap_eV": 5.08, "least_direct_gap_at": "Γ", "sizes_of_the_largest_moments_within_atomic_spheres_μB": {"Mn": 4.28}}, "structure": {"cell": {"a": 17.586, "b": 9.121, "c": 9.518, "beta": 96.47}, "sites": [["Mn", "4e", 0, 0.1033, 0.25], ["Mn", "8f", 0.1744, 0.0285, 0.8648], ["Mn", "8f", 0.1824, 0.4117, 0.8149], ["H", "8f", 0.0224, 0.2806, 1.0121], ["H", "8f", 0.0329, 0.4511, 0.8571], ["H", "8f", 0.0653, 0.4086, 0.2781], ["H", "8f", 0.2029, 0.3681, 0.5206], ["H", "8f", 0.2343, 0.1538, 0.5862], ["P", "8f", 0.0829, 0.1802, 0.5892], ["P", "8f", 0.1602, 0.2615, 0.1275], ["O", "8f", 0.0122, 0.2873, 0.5799], ["O", "8f", 0.0749, 0.2683, 0.1568], ["O", "8f", 0.0767, 0.0687, 0.7066], ["O", "8f", 0.077, 0.4865, 0.3485], ["O", "8f", 0.0837, 0.1079, 0.4441], ["O", "8f", 0.1555, 0.2711, 0.6314], ["O", "8f", 0.1633, 0.2368, 0.9668], ["O", "8f", 0.2007, 0.133, 0.2104], ["O", "8f", 0.2018, 0.4047, 0.1729], ["O", "8f", 0.2416, 0.4192, 0.47]], "relaxed_in": "r²SCAN+U (U = 1.7 eV on Mn)", "starting_structure": "a measured one from the Crystallography Open Database"}, "ground_state": {"method": "r²SCAN+U", "program": "dft", "energy_above_hull_meV_per_atom": 0, "band_gap_eV": 3.92, "magnetic_order": "ferrimagnetic", "kind_of_order_is_decided_in_this_method": false}, "notes_on_the_results": {"notes": ["Both edges belong to the majority spin.", "The remaining notes are on the crystal's structure and ground state.", "The magnetic order is undecided, since the lowest states are too close to rank with confidence."], "on_the_method": {"known_error": "We have no test on such salts of divalent manganese, and in our tests on ten ionic halides without moments, to which it gave 4 to 6 eV, HSE06 was 1.1 to 2.6 eV narrower than the measured band gap."}}, "run_times": {"this_property": ["HSE06 single point with band energies (78 atoms, 9 k-points, bands at 5 k-points, spin-polarised): 64 s on 32 vCPUs (AMD EPYC)."]}}